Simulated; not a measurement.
{"formula": "Pb3ZrTi2O9", "space_group": "Cm", "property": "Seebeck coefficient against doping and temperature", "of": {"carriers": "holes"}, "method": {"name": "Boltzmann equation at a constant relaxation time, on HSE06's bands with spin–orbit coupling, as our own script fitted them to its levels and r²SCAN's", "program": "The DFT code and BoltzTraP2 26.3.1", "known_error": "In our only tests with gaps over 1 eV in r²SCAN, on three oxides and TiCoSb, whose gaps reach 2.2 eV, it fell short of all 14 measured coefficients, typically by a third."}, "notes": ["BoltzTraP2 interpolated the bands from 506 k-points that symmetry leaves distinct, and misses further points near the edges by about 3 meV.", "Each mass is that of one parabolic band with as many holes and the same conductivity or Seebeck coefficient.", "The values without an axis are for grains of all orientations side by side. In so low a symmetry the axes are the conductivity's principal ones, which are found anew at each doping and temperature.", "While one sign of carrier conducts, the coefficient depends on how the relaxation time changes with energy, and not on its length. The second set of values has scattering in proportion to the density of states, which in doped crystals missed measurements by more, nearly always falling short, and sometimes had the wrong sign.", "The highest power factor is sought among the dopings of 10¹⁷ to 10²¹ per cm³ that give the coefficient the carriers' own sign, and leave the Fermi level within 0.5 eV of the gap.", "Doping only moves the Fermi level in the static crystal's bands, which is crude at 10²¹ per cm³. Phonon drag and polarons are left out, and whether the crystal can be so doped or so heated isn't calculated.", "The remaining notes are on the crystal's structure and ground state.", "The gap in r²SCAN is typically 20 to 30% too narrow, by our tests."], "values": {"net_doping_per_cm3": [1e+18, 1e+19, 1e+20, 1e+21], "seebeck_coefficient_microvolt_per_K": {"300 K": [493, 297, 120, 26], "600 K": [581, 383, 194, 52], "900 K": [632, 434, 241, 81]}, "seebeck_coefficient_with_scattering_by_density_of_states_microvolt_per_K": {"300 K": [448, 253, 84, 3], "600 K": [530, 333, 146, 14], "900 K": [578, 380, 188, 28]}, "seebeck_coefficient_by_axis_microvolt_per_K": {"best conducting": {"300 K": [495, 298, 121, 31], "600 K": [583, 385, 196, 60], "900 K": [636, 439, 246, 88]}, "second": {"300 K": [494, 297, 120, 20], "600 K": [579, 381, 192, 45], "900 K": [627, 429, 235, 73]}, "third": {"300 K": [488, 292, 120, 22], "600 K": [579, 382, 194, 47], "900 K": [633, 435, 242, 80]}}, "conductivity_over_relaxation_time_1e18_per_ohm_m_s": {"300 K": [0.048, 0.48, 4.8, 37], "600 K": [0.047, 0.46, 4.6, 35], "900 K": [0.043, 0.43, 4.2, 33]}, "conductivity_over_relaxation_time_by_axis_1e18_per_ohm_m_s": {"best conducting": {"300 K": [0.062, 0.62, 6.2, 51], "600 K": [0.06, 0.6, 5.9, 49], "900 K": [0.057, 0.57, 5.6, 46]}, "second": {"300 K": [0.057, 0.58, 5.7, 42], "600 K": [0.055, 0.55, 5.4, 39], "900 K": [0.05, 0.5, 4.9, 36]}, "third": {"300 K": [0.026, 0.26, 2.5, 19], "600 K": [0.024, 0.24, 2.4, 18], "900 K": [0.023, 0.23, 2.2, 17]}}, "fermi_level_below_the_valence_band_top_eV": {"300 K": [-0.09, -0.02, 0.07, 0.32], "600 K": [-0.22, -0.1, 0.04, 0.31], "900 K": [-0.39, -0.21, -0.01, 0.29]}, "conductivity_mass_in_electron_masses": {"300 K": [0.58, 0.58, 0.59, 0.76], "600 K": [0.61, 0.61, 0.62, 0.8], "900 K": [0.65, 0.65, 0.67, 0.86]}, "seebeck_mass_in_electron_masses": {"300 K": [1.0, 0.99, 0.98, 0.85], "600 K": [0.98, 0.98, 0.98, 0.88], "900 K": [0.98, 0.98, 0.98, 0.94]}, "highest_power_factor_over_relaxation_time_1e10_W_per_m_K2_s": {"300 K": 7.0, "600 K": 18, "900 K": 29}, "doping_at_that_power_factor_per_cm3": {"300 K": 8e+19, "600 K": 2e+20, "900 K": 3e+20}, "seebeck_coefficient_at_that_power_factor_microvolt_per_K": {"300 K": 135, "600 K": 144, "900 K": 156}, "gap_of_these_bands_eV": 3.29}, "structure": {"cell": {"a": 10.276, "b": 5.604, "c": 7.035, "beta": 94.12}, "sites": [["Pb", "2a", 0, 0, 0], ["Pb", "2a", 0.3231, 0, 0.6337], ["Pb", "2a", 0.6577, 0, 0.3081], ["Zr", "2a", 0.6818, 0, 0.8039], ["Ti", "2a", 0.0066, 0, 0.4733], ["Ti", "2a", 0.3522, 0, 0.1323], ["O", "2a", 0.2168, 0, 0.275], ["O", "2a", 0.5385, 0, 0.9697], ["O", "2a", 0.8699, 0, 0.6121], ["O", "4b", 0.1232, 0.2377, 0.6052], ["O", "4b", 0.2997, 0.2449, 0.9496], ["O", "4b", 0.4615, 0.2527, 0.2828]], "relaxed_in": "r²SCAN", "starting_structure": "a calculated one from the Alexandria database"}, "ground_state": {"method": "r²SCAN", "program": "dft", "energy_above_hull_meV_per_atom": 20, "magnetic_order": "none"}, "notes_on_the_results": {"notes": ["The bands are r²SCAN's, corrected by a fit to HSE06's own levels at 50 k-points. Near the edges the fit misses a point that is left out of it by about 14 meV, on average.", "The bands have a gap of 3.29 eV, against a gap of 2.46 eV in r²SCAN with spin–orbit coupling.", "Within 0.3 eV of their top, the valence bands have maxima at the zone-boundary point k = (0.5, 0.5, −0.5) (2 valleys). Here k is in the reciprocal axes of the conventional cell. Valleys with a barrier of under 15 meV between them count as one."]}, "run_times": {"this_property": ["r²SCAN+SOC single point with band energies, 7 runs (15 atoms, 48 k-points): from 16 s (bands at 8 k-points) to 53 s (bands at 100 k-points) on 16 vCPUs (AMD EPYC), summing to 4.5 min.", "Gaussian-process model of a hybrid's correction to the bands, 4 runs: 3 to 5 s each on 4 vCPUs, summing to 15 s.", "HSE06+SOC single point with band energies, 3 runs (15 atoms, 18 k-points, light settings): from 2.1 min (bands at 12 k-points) to 2.7 min (bands at 18 k-points) on 16 vCPUs (AMD EPYC), summing to 7.3 min.", "BoltzTraP2, band interpolation and Boltzmann transport (15 atoms, 18 bands, 506 irreducible k-points): 10 s on 4 vCPUs (AMD EPYC).", "BoltzTraP2, band interpolation and search for valleys (15 atoms, 18 bands, 506 irreducible k-points): 5 s on 4 vCPUs (Intel Xeon).", "Together these used 3.2 vCPU-hours."]}}